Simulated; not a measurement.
{"formula": "Sc6FeCu5", "space_group": "Immm", "property": "orbital make-up of the electronic states", "method": {"name": "r²SCAN, with Löwdin's projections of the states", "program": "our DFT code", "known_error": "In our tests on 61 crystals, our DFT code and VASP agreed within 0.05 eV on a centre and 1 point on a share nine times in ten, but another choice of orbitals often changes a share by 10 to 60% of itself, and typically moves a centre by 0.1 eV, or by 0.3 for an early metal's d and 0.7 for a metal's p."}, "notes": ["Our DFT code projects the states on free atoms' orbitals, made orthogonal by Löwdin's method, and our own script averages over energy, so counts and shares are approximate.", "A shell's centre is the mean energy of the middle 80% of its filled states, over all its element's atoms, and its marks are the means around their 10% and 90% points. Its count includes its share of the bonds, so a formally empty shell has one too.", "Energies are from the Fermi level, and states are counted down to −12 eV, or −17 for Sc 3d. A shell may have gaps between its marks, so its centre is a mean and needn't be a level. Weight in a distant band can pull a mark far out, and the centre too.", "Densities of states are of both spins, and are converged to about 5%, except beside narrow peaks and in dips. Those at the Fermi level are averaged over about 0.1 eV, so beside a steep edge they take in its tail.", "The rest of the states lies in shells that aren't named, such as most elements' outer s, or in no orbital, as between the atoms. Most metals' empty p shells aren't projected on, so their neighbours' counts and shares take in part of that weight.", "The d shell of Sc is wide enough to take in part of the neighbours' states, so its weight in the filled states and at the Fermi level can be too high.", "The remaining notes are on the crystal's structure and ground state.", "r²SCAN puts the magnetic metals Cr, Fe and Co too low in energy beside many of their compounds, so one that has been made can seem unstable, most of all where that element is among its competing phases.", "r²SCAN can give a metal moments that are too large, or that the real one lacks, and can choose the wrong order."], "structure": {"cell": {"a": 4.567, "b": 6.426, "c": 13.721}, "sites": [["Sc", "4g", 0, 0.2436, 0], ["Sc", "8l", 0, 0.2535, 0.3359], ["Fe", "2b", 0, 0.5, 0.5], ["Cu", "2c", 0.5, 0.5, 0], ["Cu", "4i", 0, 0, 0.165], ["Cu", "4j", 0.5, 0, 0.3329]], "relaxed_in": "r²SCAN", "starting_structure": "a calculated one from the Alexandria database"}, "values": {"filled_shells": {"Sc 3d": {"electrons_per_atom": 2.0, "centre_eV": -1.81, "lower_mark_eV": -4.0, "upper_mark_eV": -0.2}, "Fe 3d": {"electrons_per_atom": 7.0, "centre_eV": -1.34, "lower_mark_eV": -2.5, "upper_mark_eV": -0.5}, "Cu 3d": {"electrons_per_atom": 9.7, "centre_eV": -3.36, "lower_mark_eV": -3.8, "upper_mark_eV": -2.8}}, "states_at_the_fermi_level_per_eV_per_atom": 0.77, "mean_states_per_eV_per_atom_in_ranges_from_the_fermi_level": {"−1.5 to 0 eV": 0.75, "−0.3 to 0 eV": 0.77, "0 to 0.3 eV": 0.69, "0 to 1.5 eV": 0.76}, "shares_at_the_fermi_level_percent": {"Sc 3d": 54, "Fe 3d": 9, "Cu 3d": 7, "the rest": 31}, "states_at_the_fermi_level_per_eV_per_atom_of_its_element": {"Sc 3d": 0.83, "Fe 3d": 0.79, "Cu 3d": 0.13}}, "ground_state": {"method": "r²SCAN", "program": "our DFT code", "energy_above_hull_meV_per_atom": 46, "magnetic_order": "antiferromagnetic"}, "notes_on_the_results": {"notes": ["Within 1.5 eV of the Fermi level the density of states, per eV and atom and averaged over about 0.1 eV, is highest (1.35) at +0.85 eV. It stays above half of that from +0.23 to +1.13 eV. Within 1.5 eV of the Fermi level it is lowest (0.19) at +1.30 eV."]}, "run_times": {"this_property": ["Our DFT code, r²SCAN single point with density of states (24 atoms, 144 k-points, 968-point k-mesh for the density of states, spin-polarised): 4.9 min on 16 vCPUs (AMD EPYC)."]}}